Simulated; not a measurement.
{"formula": "NH4PO2N2H4", "space_group": "P2_1/c", "property": "Bader charges", "method": {"name": "r²SCAN+rVV10, with Bader's analysis of the density", "program": "our DFT code", "known_error": "In our tests on over 100 crystals, our DFT code's and VASP's mean charges of an element differed by 0.01 e in the median, and by about 0.3 e at most, in perchlorates, where our DFT code's match a calculation with all the electrons."}, "notes": ["Sites are numbered by element in the order of the structure's list, and are given only where an element's atoms differ by 0.05 e or more.", "A Bader charge is not an oxidation state: in a salt it's usually smaller, and in an alloy it also counts how the atoms share the space.", "Our own script averages the atoms' charges, and gives any maximum of the density on a bond between two like atoms of a non-metal or metalloid to those atoms.", "The remaining notes are on the crystal's structure and ground state.", "In a crystal of molecules, the gap in r²SCAN+rVV10 was typically 35 to 45% narrower than by G₀W₀ in our tests."], "values": {"mean_charges_e": {"P": 3.77, "O": -1.55, "N": -1.5, "H": 0.48}, "charges_of_unlike_sites_e": {"N1": -1.63, "N2": -1.25, "N3": -1.63, "H1": 0.43, "H2": 0.51, "H3": 0.51, "H4": 0.45, "H5": 0.51, "H6": 0.45, "H7": 0.45, "H8": 0.53}, "mean_basin_volumes_Å3": {"P": 3.2, "O": 17.4, "N": 17.9, "H": 2.9}}, "structure": {"cell": {"a": 6.895, "b": 8.223, "c": 8.935, "beta": 112.26}, "sites": [["P", "4e", 0.2043, 0.1621, 0.4272], ["O", "4e", 0.0283, 0.7037, 0.1319], ["O", "4e", 0.3444, 0.1937, 0.9379], ["N", "4e", 0.2304, 0.0299, 0.2958], ["N", "4e", 0.2396, 0.6307, 0.4597], ["N", "4e", 0.2947, 0.0724, 0.6085], ["H", "4e", 0.1274, 0.5641, 0.7601], ["H", "4e", 0.1579, 0.6789, 0.5254], ["H", "4e", 0.1614, 0.6607, 0.3388], ["H", "4e", 0.2096, 0.5276, 0.1144], ["H", "4e", 0.2527, 0.5054, 0.469], ["H", "4e", 0.3088, 0.1472, 0.7033], ["H", "4e", 0.381, -0.0085, 0.3222], ["H", "4e", 0.3927, 0.6751, 0.5002]], "relaxed_in": "r²SCAN+rVV10", "starting_structure": "a calculated one from the Materials Project"}, "ground_state": {"method": "r²SCAN+rVV10", "program": "our DFT code", "energy_above_hull_meV_per_atom": 0, "magnetic_order": "none"}, "notes_on_the_results": {"notes": ["The basins leave out 2% of the cell, where the density is under 0.001 electrons per bohr³."]}, "run_times": {"this_property": ["Our DFT code, r²SCAN+rVV10 single point with Bader charges (56 atoms, 90 k-points): 25 s on 16 vCPUs (AMD EPYC)."]}}